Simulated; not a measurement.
{"subject": "3C-SiC with Sn on 1.56% of the C sites (7.6×10²⁰ cm⁻³)", "series": ["Dopants on 1.56% of the C sites of 3C-SiC (7.6×10²⁰ cm⁻³)", "Sn on C in 3C-SiC"], "host": {"name": "3C-SiC", "space_group": "F-43m", "conventional_vectors_ang": {"a": [4.357, 0.0, 0.0], "b": [0.0, 0.0, 4.357], "c": [0.0, -4.357, 0.0]}, "about": "Its lattice was relaxed beforehand in our DFT code, with r²SCAN.", "conduction_edge_at": "X", "valence_edge_at": "Γ"}, "cell": {"about": "One neutral dopant in a periodic cell with the undoped lattice, so the dopants form an ordered array, all of them substitutional, with no pairs, clusters or compensating defects. It doesn't show whether so much can be dissolved, or how much of it would be active in a real sample. In particular, one neutral dopant can't form a negative DX centre by taking another's electron.", "formula": "Si64C63Sn", "nearest_dopants_apart_ang": 12.3, "vectors_ang": [[0.0, 8.713, 8.713], [8.713, 0.0, 8.713], [8.713, 8.713, 0.0]]}, "structure": {"method": "r²SCAN in VASP 6.6.1 (our patched build), on a k-mesh of 3×3×3, through Γ, with our own optimiser. PBEsol first relaxed 6 starts with no symmetry in a cell of 64 atoms: the dopant on its site, with its neighbours moved out or in, with a bond broken in either of two ways, and shaken. r²SCAN then relaxed the lowest few there, each with the symmetry that it nearly had, and the best once more with no symmetry and a bond stretched. The lowest, and up to three others that might be lower at this concentration, were then relaxed in this cell. A form with less symmetry is taken only if it's lower by about 0.03 eV. In r²SCAN, a dopant whose valence differs from the replaced atom's began with a moment, and unless one is given lost it, or was lower without it. A hybrid's own relaxation, which wasn't run, might trap a carrier that this leaves free.", "site": "C site, beside 4 Si", "point_group": "-43m", "keeps_the_site's_symmetry": true, "dopant's_move_ang": 0.0, "bonds_ang": ["Si 2.270", "Si 2.270", "Si 2.270", "Si 2.270"], "the_replaced_atom's_bonds_ang": ["Si 1.887", "Si 1.887", "Si 1.887", "Si 1.887"], "atoms_near_the_dopant_ang": ["Sn 0.000 0.000 0.000", "Si -1.311 1.311 1.311", "Si -1.311 -1.311 -1.311", "Si 1.310 1.311 -1.311", "Si 1.310 -1.311 1.311", "C 2.250 2.250 0.003", "C -2.250 -2.250 0.003", "C 2.250 0.003 2.250", "C -0.003 -2.250 2.250", "C -2.250 0.003 -2.250", "C -0.003 2.250 -2.250", "C 0.003 2.250 2.250", "C -2.250 -0.003 2.250", "C -2.250 2.250 -0.003", "C 0.003 -2.250 -2.250", "C 2.250 -0.003 -2.250", "C 2.250 -2.250 -0.003", "Si 1.092 3.279 1.092", "Si -3.279 -1.092 1.092", "Si 1.092 1.092 3.279", "Si -1.092 -1.092 3.279", "Si -3.279 1.092 -1.092", "Si -1.092 3.279 -1.092", "Si 1.092 -1.092 -3.279", "Si 1.092 -3.279 -1.092", "Si 3.279 -1.092 -1.092", "Si 3.279 1.092 1.092", "Si -1.092 -3.279 1.092", "Si -1.092 1.092 -3.279"]}, "lattice_strain": {"method": "r²SCAN in VASP 6.6.1 (our patched build): the doped cell's stress, less the undoped cell's and corrected for the plane waves' cutoff and the forces left on its atoms, over the host's stiffness. This is the strain that would free the cell, to first order, averaged over the dopant's orientations. It includes the free carriers' own effect. The bands below are at the undoped lattice, and the gap's further change is the undoped host's under this strain, in r²SCAN.", "known_error": "Against measured lattices, for 17 dopants in Si, Ge, diamond, GaAs, GaSb and two oxides, the median error in the strain over the dopants' density was 0.25 Å³, or 9%, with every sign right, which passed our check. In those oxides, Nb's in SrTiO₃ was 1% too large, and Sn's in In₂O₃ 37% too small. It has no layered host.", "mean_linear_strain_percent": 0.606, "linear_strain_over_the_dopants'_density_ang3": 8.02, "gap's_further_change_eV": 0.012}, "bands": {"method": "Each method is a self-consistent run in VASP 6.6.1 (our patched build) on the structure above, with a Gaussian smearing of 0.08 eV and no spin–orbit coupling. Our own script unfolds its orbitals by projecting them on the host's Bloch states. A doped cell's band edge is where most of the weight of the host's edge state has gone, so the dopant's own states may lie in the gap beyond it. Where the dopant splits degenerate states, an edge or valley is the mean of those that fold onto one k-point of the cell. Changes are from the same cell with no dopant, and an edge's own shift is against the mean potential at the cores of the host's atoms beyond the dopant's neighbours. A share on an atom is that of the weight within all the atoms' spheres. Carriers count as free where over half of their orbital (or 35%, if that gives a whole number of them) lies on the host's few states nearest the edge, or nearly all on its nearest dozen, and the edge itself holds some. Two filled orbitals that share one such state evenly count as one. The plane waves reach 430 eV, with the PAW files C_GW, Si_GW and Sn_d. The array folds host states near the conduction edge onto each other, and the dopant's self-consistent potential mixes them. The scattering potential is the root-mean-square matrix element between those that first become nearly level, about 0.00 eV from the edge and 1.44 Å⁻¹ apart, times the cell's volume. Where a second band is nearly level at the same wavevector, the mean includes the element with it too, which may be zero by symmetry. In the Born approximation the rate of scattering between them goes as its square. It isn't a mobility, and says nothing of scattering between other states. It's left out where the dopant mixes them strongly with further levels. Levels are from the doped cell's valence edge, and their ranges are over the k-points that were run. The dopant's own are the states with over a quarter of their weight on it, within the energies that were looked at.", "known_error": "For 11 isovalent dopants in tetrahedral hosts and In₂O₃, HSE06's change of gap, with the lattice free, always had the measured sign, and a median error of 0.02 eV, or 18% (15 to 34% in the meta-GGAs). It missed our check on the differences between one host's dopants. In our tests on F in ZnO and Al in Si, a cutoff of 620 eV with finer grids moved the meta-GGAs' change of gap, Fermi level and mass by at most 1%. For Al in 54 atoms of Si, a finer k-mesh moved HSE06's by 3%, 1% and under 1%. The array's shape matters. For 147 dopants in two shapes of cell, scaled to one concentration, r²SCAN's change of gap differed by a median of 0.012 eV (28% of it), and for one in ten by over 0.04 eV, or more than its own size.", "HSE06, a screened hybrid": {"k_mesh": "2×2×2, through Γ", "spin": "It was run without spin.", "outcome": "It gives no free carriers.", "undoped_gap_eV": 2.223, "gap_change_eV": 0.116, "conduction_edge": {"shift_eV": -0.022, "weight_kept_percent": 97, "on_the_dopant_percent": 2.0, "split_between": [{"shift_eV": -0.164, "weight_percent": 32}, {"shift_eV": 0.046, "weight_percent": 66}]}, "valence_edge": {"shift_eV": -0.138, "weight_kept_percent": 83, "on_the_dopant_percent": 1.4, "split_between": [{"shift_eV": -0.138, "weight_percent": 83}, {"shift_eV": 1.083, "weight_percent": 13}]}, "gap_between_the_cell's_filled_and_empty_bands_at_the_k_points_run_eV": 0.976, "conduction_band_at_the_level_that_one_electron_for_each_dopant_would_reach": {"slope_over_the_undoped_band's": 1.0, "at_each_pair_of_k_points": [1.0, 1.01], "with_only_the_seven_nearest_put_down_to_the_array": 1.0, "with_the_array's_own_slowing": 1.0, "weight_kept_percent": 92, "on_the_dopant_percent": 2.6, "mostly_in_its_shell": "s", "on_the_replaced_atom_when_undoped_percent": 0.4}, "scattering_potential_for_electrons_eV_ang3": 92.0, "impurity_bands_in_the_gap": [{"range_at_its_few_k_points_eV": [0.52, 1.22], "on_the_dopant_percent": 36, "on_its_neighbours_percent": 22, "can_hold_electrons": 2}, {"range_at_its_few_k_points_eV": [1.0, 1.22], "on_the_dopant_percent": 32, "on_its_neighbours_percent": 20, "can_hold_electrons": 4}], "dopant's_own_levels": [{"shell": "p", "range_at_its_few_k_points_eV": [0.52, 0.55], "on_the_dopant_percent": 37}, {"shell": "p", "range_at_its_few_k_points_eV": [1.0, 1.22], "on_the_dopant_percent": 32}], "energies_looked_at_eV": [-1.2, 5.8], "notes": ["The cell's own gap is narrower than that between these edges, since other states lie between them.", "Its k-mesh is too coarse to give a wide band's mean level or filling, and may part one such band into several entries."]}, "r²SCAN, a meta-GGA": {"k_mesh": "6×6×6, through Γ", "spin": "It was run without spin.", "outcome": "It gives no free carriers.", "undoped_gap_eV": 1.72, "gap_change_eV": 0.115, "conduction_edge": {"shift_eV": -0.02, "weight_kept_percent": 97, "on_the_dopant_percent": 1.9, "split_between": [{"shift_eV": -0.165, "weight_percent": 32}, {"shift_eV": 0.051, "weight_percent": 65}]}, "valence_edge": {"shift_eV": -0.135, "weight_kept_percent": 83, "on_the_dopant_percent": 1.5, "split_between": [{"shift_eV": -0.135, "weight_percent": 83}, {"shift_eV": 1.027, "weight_percent": 14}]}, "gap_between_the_cell's_filled_and_empty_bands_at_the_k_points_run_eV": 0.529, "conduction_band_at_the_level_that_one_electron_for_each_dopant_would_reach": {"slope_over_the_undoped_band's": 1.0, "at_each_pair_of_k_points": [1.0, 1.01], "with_only_the_seven_nearest_put_down_to_the_array": 1.0, "with_the_array's_own_slowing": 1.0, "weight_kept_percent": 92, "on_the_dopant_percent": 2.6, "mostly_in_its_shell": "s", "on_the_replaced_atom_when_undoped_percent": 0.4}, "scattering_potential_for_electrons_eV_ang3": 95.0, "impurity_bands_in_the_gap": [{"mean_eV": 0.67, "range_eV": [0.48, 1.16], "filled_percent": 100, "on_the_dopant_percent": 34, "on_its_neighbours_percent": 21, "can_hold_electrons": 2}, {"mean_eV": 0.99, "range_eV": [0.83, 1.16], "filled_percent": 100, "on_the_dopant_percent": 32, "on_its_neighbours_percent": 19, "can_hold_electrons": 4}], "dopant's_own_levels": [{"shell": "p", "lies": "in the gap", "mean_eV": 0.88, "range_eV": [0.48, 1.16], "filled_percent": 100, "on_the_dopant_percent": 32}], "energies_looked_at_eV": [-1.2, 5.3], "notes": ["The cell's own gap is narrower than that between these edges, since other states lie between them."]}, "TASK, a meta-GGA made for band gaps": {"k_mesh": "6×6×6, through Γ", "spin": "It was run without spin.", "outcome": "It gives no free carriers.", "undoped_gap_eV": 1.99, "gap_change_eV": 0.111, "conduction_edge": {"shift_eV": -0.027, "weight_kept_percent": 97, "on_the_dopant_percent": 1.9, "split_between": [{"shift_eV": -0.201, "weight_percent": 32}, {"shift_eV": 0.058, "weight_percent": 65}]}, "valence_edge": {"shift_eV": -0.138, "weight_kept_percent": 83, "on_the_dopant_percent": 1.5, "split_between": [{"shift_eV": -0.138, "weight_percent": 83}, {"shift_eV": 1.108, "weight_percent": 14}]}, "gap_between_the_cell's_filled_and_empty_bands_at_the_k_points_run_eV": 0.679, "conduction_band_at_the_level_that_one_electron_for_each_dopant_would_reach": {"slope_over_the_undoped_band's": 1.0, "at_each_pair_of_k_points": [1.0, 1.01], "with_only_the_seven_nearest_put_down_to_the_array": 1.0, "with_the_array's_own_slowing": 1.01, "weight_kept_percent": 90, "on_the_dopant_percent": 2.7, "mostly_in_its_shell": "s", "on_the_replaced_atom_when_undoped_percent": 0.4}, "scattering_potential_for_electrons_eV_ang3": 110.0, "impurity_bands_in_the_gap": [{"mean_eV": 0.74, "range_eV": [0.54, 1.24], "filled_percent": 100, "on_the_dopant_percent": 34, "on_its_neighbours_percent": 21, "can_hold_electrons": 2}, {"mean_eV": 1.07, "range_eV": [0.9, 1.25], "filled_percent": 100, "on_the_dopant_percent": 32, "on_its_neighbours_percent": 19, "can_hold_electrons": 4}], "dopant's_own_levels": [{"shell": "p", "lies": "in the gap", "mean_eV": 0.96, "range_eV": [0.54, 1.25], "filled_percent": 100, "on_the_dopant_percent": 33}], "energies_looked_at_eV": [-1.2, 5.6], "notes": ["The cell's own gap is narrower than that between these edges, since other states lie between them."]}, "LAK, a meta-GGA made for gaps and bonding": {"k_mesh": "6×6×6, through Γ", "spin": "It was run without spin.", "outcome": "It gives no free carriers.", "undoped_gap_eV": 2.134, "gap_change_eV": 0.093, "conduction_edge": {"shift_eV": -0.04, "weight_kept_percent": 97, "on_the_dopant_percent": 2.0, "split_between": [{"shift_eV": -0.22, "weight_percent": 32}, {"shift_eV": 0.047, "weight_percent": 66}]}, "valence_edge": {"shift_eV": -0.132, "weight_kept_percent": 83, "on_the_dopant_percent": 1.4, "split_between": [{"shift_eV": -0.132, "weight_percent": 83}, {"shift_eV": 1.096, "weight_percent": 13}]}, "gap_between_the_cell's_filled_and_empty_bands_at_the_k_points_run_eV": 0.817, "conduction_band_at_the_level_that_one_electron_for_each_dopant_would_reach": {"slope_over_the_undoped_band's": 1.01, "at_each_pair_of_k_points": [1.0, 1.01], "with_only_the_seven_nearest_put_down_to_the_array": 1.0, "with_the_array's_own_slowing": 1.02, "weight_kept_percent": 88, "on_the_dopant_percent": 3.0, "mostly_in_its_shell": "s", "on_the_replaced_atom_when_undoped_percent": 0.4}, "scattering_potential_for_electrons_eV_ang3": 120.0, "impurity_bands_in_the_gap": [{"mean_eV": 0.75, "range_eV": [0.57, 1.23], "filled_percent": 100, "on_the_dopant_percent": 35, "on_its_neighbours_percent": 22, "can_hold_electrons": 2}, {"mean_eV": 1.07, "range_eV": [0.91, 1.23], "filled_percent": 100, "on_the_dopant_percent": 33, "on_its_neighbours_percent": 20, "can_hold_electrons": 4}], "dopant's_own_levels": [{"shell": "p", "lies": "in the gap", "mean_eV": 0.96, "range_eV": [0.57, 1.23], "filled_percent": 100, "on_the_dopant_percent": 34}], "energies_looked_at_eV": [-1.1, 5.7], "notes": ["The cell's own gap is narrower than that between these edges, since other states lie between them."]}, "agreement": "The methods agree on the number of free carriers. At the undoped lattice the gap widens in HSE06, r²SCAN, TASK and LAK."}, "run_times": ["PBEsol relaxation of a doped cell in VASP, 6 runs (64 atoms): 143 to 324 s each on 8 vCPUs (AMD EPYC, Intel Xeon).", "r²SCAN relaxation of a doped cell in VASP (64 atoms): 523 s on 8 vCPUs (Intel Xeon).", "r²SCAN relaxation of a doped cell in VASP, 2 runs (64 to 128 atoms): 1,235 to 1,809 s each on 16 vCPUs (AMD EPYC).", "r²SCAN stress of the doped cell in VASP (128 atoms): 1,592 s on 32 vCPUs (AMD EPYC).", "r²SCAN stress of the undoped cell in VASP (128 atoms): 2,043 s on 32 vCPUs (AMD EPYC).", "r²SCAN bands of the doped cell in VASP (128 atoms): 1,253 s on 32 vCPUs (Intel Xeon).", "r²SCAN bands of the undoped cell in VASP (128 atoms): 994 s on 32 vCPUs (Intel Xeon).", "TASK bands of the doped cell in VASP (128 atoms): 1,347 s on 32 vCPUs (AMD EPYC).", "TASK bands of the undoped cell in VASP (128 atoms): 1,494 s on 32 vCPUs (AMD EPYC).", "LAK bands of the doped cell in VASP (128 atoms): 1,953 s on 32 vCPUs (AMD EPYC).", "LAK bands of the undoped cell in VASP (128 atoms): 1,757 s on 32 vCPUs (AMD EPYC).", "HSE06 bands of the doped cell in VASP (128 atoms): 9,996 s on 32 vCPUs (AMD EPYC).", "HSE06 bands of the undoped cell in VASP (128 atoms): 10,121 s on 32 vCPUs (AMD EPYC)."]}